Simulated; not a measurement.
{"formula": "SrPt3Ge2", "space_group": "P6_3/mmc", "property": "Bader charges", "method": {"name": "r²SCAN, with Bader's analysis of the density", "program": "our DFT code", "known_error": "In our tests on over 100 crystals, our DFT code's and VASP's mean charges of an element differed by 0.01 e in the median, and by about 0.3 e at most, in perchlorates, where our DFT code's match a calculation with all the electrons."}, "notes": ["Sites are numbered by element in the order of the structure's list, and are given only where an element's atoms differ by 0.05 e or more.", "A Bader charge is not an oxidation state: in a salt it's usually smaller, and in an alloy it also counts how the atoms share the space.", "Our own script averages the atoms' charges, and gives any maximum of the density on a bond between two like atoms of a non-metal or metalloid to those atoms.", "Electrons between the atoms, as in an electride, count as an atom's unless the density has a maximum there.", "The values leave out spin–orbit coupling."], "structure": {"cell": {"a": 4.308, "c": 14.443}, "sites": [["Sr", "2b", 0, 0, 0.25], ["Pt", "2a", 0, 0, 0], ["Pt", "4f", "1/3", "2/3", 0.0891], ["Ge", "4f", "1/3", "2/3", 0.5963]], "relaxed_in": "r²SCAN", "starting_structure": "a calculated one from the Alexandria database"}, "values": {"mean_charges_e": {"Sr": 1.45, "Pt": -0.73, "Ge": 0.36}, "charges_of_unlike_sites_e": {"Pt1": -0.36, "Pt2": -0.91}, "mean_basin_volumes_Å3": {"Sr": 18.8, "Pt": 21.3, "Ge": 16.7}}, "ground_state": {"method": "r²SCAN", "program": "our DFT code", "energy_above_hull_meV_per_atom": 50, "magnetic_order": "none"}, "run_times": {"this_property": ["Our DFT code, r²SCAN single point with Bader charges (12 atoms, 576 k-points): 54 s on 4 vCPUs (Intel Xeon)."]}}